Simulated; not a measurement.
{"material": "amorphous AlYO₃ on 4H-SiC", "family": "amorphous insulators on GaN and silicon carbide", "design": {"channel": "4H-SiC", "host": "Y", "guest": "Al", "share": 0.5, "nitrogen": 0}, "what": "one cell of amorphous AlYO₃", "formula": "Al22Y22O66", "method": "Quenched from the melt with the learned potential PET-MAD, which also gave the vibrations, and relaxed with its cell in r²SCAN (our DFT code). The gap with vibrations is from one snapshot, so its difference from the gap at rest is noisy. A gap is at Γ. It passes over one filled level for every 20 anions, and up to as many empty ones that are spread over fewer than ten atoms. The optical permittivity is from r²SCAN in VASP.", "check_against_measurements": {"summary": "Barriers for holes were compared with 18 photoemission values from three groups, mostly of simple oxides on GaN. A change of insulator within one group's values was 0.63 eV off, against 1.03 eV for predicting no change, but among the metal oxides alone it was hardly better than predicting no change. Barriers for electrons failed the same check (1.6 eV off, no better than no change), and oxynitrides, the interface's own dipole and the other properties are unchecked.", "properties": {"barrier for holes": {"bar": "missed, with an error in a change of 0.63 eV, where 0.5 was allowed and predicting no change gives 1.03", "least_change_taken_as_resolved": "0.65 eV"}}, "failed": {"barrier for electrons": "an error in a change of 1.63 eV, against a bar of 0.50 and 1.60 for predicting no change"}}, "known_limit": "Against 12 measured cases on GaN and SiC, ten of this method's conduction edges were within about 0.8 eV, as often high as low. MgO's was about 3 eV too low, and that of an oxide of Al and Ti 1.5 eV too high. So a change in the barrier for electrons between insulators was no better than predicting none.", "caveats": ["By our own rule, a cell is partly crystallised if its cations' strongest Bragg peak is over half a perfect crystal's. Glassy ones have 0.15 to 0.4 of it, and some lie between.", "The hybrid's gaps of these glasses can miss those of real films by about 2 eV either way. Silica's is 9.9 eV against a measured 8.9 (Afanas'ev and Stesmans, 2000), and MgO's barriers on GaN are 2.3 eV for holes and 0.1 for electrons, against a measured 1.2 and 2.8 (Supardan and colleagues, 2019)."], "quench_ps": 13.8, "partly_crystallised": false, "density_g_cm3": 4.142, "optical_permittivity_zz": 3.272, "gap_ev": {"r2scan": 4.313, "hse06": 5.343, "dielectric_dependent_pbe0": 6.596, "dielectric_dependent_pbe0_with_vibrations": 6.245}, "cations": {"Al": {"anions_around": 4.273, "median_bond_angstrom": 1.781}, "Y": {"anions_around": 6.636, "median_bond_angstrom": 2.318}}, "largest_force_left_ev_angstrom": 0.027, "structure_from_learned_potential": {"lattice_angstrom": [[11.319, 0.0, 0.0], [0.0, 11.319, 0.0], [0.0, 0.0, 11.319]], "sites_fractional": [["O", 0.8105, 0.7824, 0.2953], ["Al", 0.7287, 0.8135, 0.9399], ["O", 0.5109, 0.9123, 0.0098], ["O", 0.1637, 0.572, 0.2276], ["Al", 0.7107, 0.4203, 0.1817], ["O", 0.7026, 0.6477, 0.6636], ["Al", 0.071, 0.7978, 0.5604], ["O", 0.3173, 0.0824, 0.9966], ["O", 0.2369, 0.2028, 0.2362], ["Y", 0.5043, 0.5437, 0.0494], ["O", 0.3421, 0.9212, 0.6169], ["Y", 0.7066, 0.5691, 0.834], ["O", 0.1901, 0.0362, 0.8125], ["Y", 0.9838, 0.5383, 0.1628], ["O", 0.9903, 0.609, 0.3649], ["O", 0.4193, 0.5025, 0.5961], ["O", 0.6567, 0.8841, 0.8217], ["Y", 0.109, 0.444, 0.8743], ["Al", 0.1793, 0.9982, 0.9723], ["O", 0.4916, 0.0535, 0.7658], ["O", 0.0419, 0.8492, 0.4062], ["Al", 0.9619, 0.7519, 0.3183], ["Al", 0.9593, 0.5622, 0.6086], ["O", 0.7936, 0.5306, 0.2468], ["Y", 0.6978, 0.0652, 0.892], ["O", 0.0531, 0.0935, 0.9958], ["O", 0.5109, 0.5118, 0.8503], ["O", 0.4168, 0.0158, 0.2016], ["Al", 0.2489, 0.1877, 0.3951], ["Y", 0.3233, 0.6644, 0.6654], ["O", 0.3207, 0.7773, 0.2608], ["O", 0.6448, 0.4247, 0.6708], ["Y", 0.0201, 0.0461, 0.431], ["O", 0.841, 0.4828, 0.5435], ["O", 0.2671, 0.4708, 0.4064], ["Y", 0.9744, 0.2176, 0.133], ["O", 0.4275, 0.2898, 0.7182], ["Y", 0.2474, 0.3837, 0.5873], ["O", 0.6968, 0.4558, 0.0299], ["Al", 0.6436, 0.2054, 0.1658], ["O", 0.4282, 0.7199, 0.4837], ["Al", 0.8155, 0.3467, 0.9778], ["Y", 0.9544, 0.3452, 0.4468], ["O", 0.2401, 0.5101, 0.7411], ["O", 0.1213, 0.2275, 0.474], ["O", 0.62, 0.704, 0.9688], ["O", 0.3909, 0.7082, 0.0272], ["Y", 0.7745, 0.8352, 0.6669], ["Al", 0.2084, 0.9363, 0.6969], ["O", 0.0226, 0.36, 0.2596], ["O", 0.0957, 0.9572, 0.5909], ["O", 0.8384, 0.7349, 0.866], ["O", 0.1855, 0.6971, 0.4989], ["Al", 0.4864, 0.7831, 0.9262], ["Y", 0.4509, 0.5433, 0.3802], ["O", 0.5921, 0.8737, 0.5956], ["O", 0.375, 0.2453, 0.4591], ["O", 0.7839, 0.2806, 0.1409], ["O", 0.5866, 0.869, 0.3484], ["O", 0.8326, 0.0315, 0.7339], ["O", 0.0767, 0.4818, 0.5321], ["O", 0.5765, 0.1447, 0.0417], ["Y", 0.2875, 0.851, 0.4281], ["Al", 0.1413, 0.5694, 0.4001], ["O", 0.8129, 0.4099, 0.837], ["O", 0.6397, 0.1621, 0.5741], ["Al", 0.4821, 0.9126, 0.6991], ["Y", 0.2013, 0.7318, 0.1078], ["Al", 0.6906, 0.5314, 0.5493], ["O", 0.1621, 0.7849, 0.7104], ["O", 0.0064, 0.7517, 0.1687], ["O", 0.8664, 0.1717, 0.4468], ["O", 0.7841, 0.9266, 0.0278], ["O", 0.6613, 0.6573, 0.4444], ["O", 0.1349, 0.2744, 0.7681], ["Al", 0.4924, 0.4366, 0.7168], ["Y", 0.9857, 0.1447, 0.8034], ["Al", 0.5439, 0.181, 0.6999], ["Y", 0.0292, 0.7151, 0.8405], ["O", 0.9618, 0.3899, 0.026], ["O", 0.403, 0.4835, 0.195], ["O", 0.2469, 0.3518, 0.9915], ["Y", 0.2954, 0.2192, 0.8589], ["O", 0.9905, 0.5457, 0.7579], ["O", 0.1053, 0.8568, 0.9539], ["O", 0.1805, 0.9506, 0.1326], ["O", 0.6531, 0.2285, 0.7978], ["O", 0.5874, 0.338, 0.2267], ["Al", 0.5695, 0.7822, 0.4753], ["Al", 0.2663, 0.0478, 0.2145], ["Al", 0.7537, 0.324, 0.726], ["Y", 0.7534, 0.9746, 0.3367], ["O", 0.6439, 0.1216, 0.2922], ["O", 0.4312, 0.7887, 0.7842], ["O", 0.8489, 0.1936, 0.9411], ["O", 0.6056, 0.4387, 0.4436], ["O", 0.5796, 0.6441, 0.2185], ["O", 0.8221, 0.9659, 0.5143], ["Al", 0.7147, 0.6578, 0.2971], ["Al", 0.4558, 0.0481, 0.0553], ["O", 0.946, 0.7237, 0.6117], ["O", 0.9338, 0.0429, 0.2413], ["Al", 0.7995, 0.1138, 0.5868], ["Y", 0.4876, 0.8205, 0.19], ["Y", 0.2432, 0.3949, 0.1861], ["Y", 0.5634, 0.2552, 0.4157], ["O", 0.8686, 0.2439, 0.6608], ["Y", 0.9679, 0.9241, 0.0909], ["O", 0.096, 0.6048, 0.9889], ["O", 0.2289, 0.0311, 0.3713]]}, "structure_after_r2scan": {"lattice_angstrom": [[11.227, -0.107, 0.094], [-0.107, 11.363, -0.143], [0.094, -0.143, 11.332]], "sites_fractional": [["O", 0.8114, 0.7862, 0.2946], ["Al", 0.7301, 0.8164, 0.9406], ["O", 0.5088, 0.9128, 0.0065], ["O", 0.1656, 0.5713, 0.2275], ["Al", 0.7049, 0.4211, 0.1833], ["O", 0.7029, 0.6455, 0.6653], ["Al", 0.0724, 0.7987, 0.5596], ["O", 0.3164, 0.0845, 0.9957], ["O", 0.2432, 0.2028, 0.2399], ["Y", 0.5034, 0.5453, 0.0459], ["O", 0.3459, 0.9251, 0.6173], ["Y", 0.7129, 0.57, 0.834], ["O", 0.1885, 0.0379, 0.8139], ["Y", 0.9844, 0.5364, 0.164], ["O", 0.9901, 0.6107, 0.3653], ["O", 0.4209, 0.5002, 0.5985], ["O", 0.6586, 0.8808, 0.8227], ["Y", 0.1027, 0.4435, 0.873], ["Al", 0.1779, 0.999, 0.9737], ["O", 0.4971, 0.0522, 0.771], ["O", 0.0442, 0.849, 0.4076], ["Al", 0.962, 0.7516, 0.3198], ["Al", 0.9588, 0.5624, 0.6069], ["O", 0.7922, 0.5329, 0.2448], ["Y", 0.6956, 0.0656, 0.8914], ["O", 0.0484, 0.0896, 0.9954], ["O", 0.5138, 0.5129, 0.8493], ["O", 0.4171, 0.016, 0.1994], ["Al", 0.251, 0.1889, 0.3971], ["Y", 0.3242, 0.6644, 0.6609], ["O", 0.3209, 0.7833, 0.257], ["O", 0.648, 0.421, 0.6692], ["Y", 0.0218, 0.0436, 0.4326], ["O", 0.8414, 0.4808, 0.5404], ["O", 0.2668, 0.4708, 0.4045], ["Y", 0.9675, 0.2158, 0.1291], ["O", 0.4297, 0.2882, 0.7221], ["Y", 0.2446, 0.3854, 0.5873], ["O", 0.6929, 0.4543, 0.0321], ["Al", 0.6381, 0.2054, 0.1684], ["O", 0.4277, 0.7165, 0.4798], ["Al", 0.8122, 0.3466, 0.9783], ["Y", 0.9546, 0.3401, 0.447], ["O", 0.2342, 0.5151, 0.7403], ["O", 0.1203, 0.2276, 0.4748], ["O", 0.6206, 0.7057, 0.9693], ["O", 0.391, 0.7072, 0.0248], ["Y", 0.7754, 0.8339, 0.6657], ["Al", 0.2095, 0.9385, 0.6968], ["O", 0.0225, 0.357, 0.2592], ["O", 0.0961, 0.9583, 0.5935], ["O", 0.8423, 0.7374, 0.8691], ["O", 0.1868, 0.699, 0.4959], ["Al", 0.4875, 0.7817, 0.9227], ["Y", 0.4534, 0.5385, 0.3758], ["O", 0.5934, 0.8705, 0.5969], ["O", 0.375, 0.2497, 0.4643], ["O", 0.7788, 0.2826, 0.141], ["O", 0.5838, 0.8712, 0.35], ["O", 0.8312, 0.0326, 0.7328], ["O", 0.0766, 0.4829, 0.5294], ["O", 0.5747, 0.146, 0.0413], ["Y", 0.2924, 0.8526, 0.4274], ["Al", 0.1416, 0.5698, 0.3982], ["O", 0.8144, 0.4093, 0.8391], ["O", 0.6392, 0.1586, 0.5756], ["Al", 0.4829, 0.9126, 0.7005], ["Y", 0.2018, 0.7321, 0.106], ["Al", 0.6918, 0.5315, 0.5484], ["O", 0.1636, 0.7874, 0.7075], ["O", 0.0079, 0.7494, 0.1701], ["O", 0.8629, 0.166, 0.4444], ["O", 0.7822, 0.9314, 0.0301], ["O", 0.6649, 0.66, 0.4455], ["O", 0.1348, 0.2739, 0.7666], ["Al", 0.4946, 0.4357, 0.716], ["Y", 0.9866, 0.1411, 0.8036], ["Al", 0.5452, 0.1801, 0.704], ["Y", 0.0328, 0.713, 0.8388], ["O", 0.9595, 0.3897, 0.027], ["O", 0.4032, 0.4819, 0.1908], ["O", 0.2389, 0.3518, 0.992], ["Y", 0.2927, 0.2205, 0.8604], ["O", 0.9853, 0.5447, 0.7558], ["O", 0.1081, 0.8551, 0.9538], ["O", 0.1773, 0.9538, 0.133], ["O", 0.6559, 0.2289, 0.7996], ["O", 0.5821, 0.3367, 0.233], ["Al", 0.5698, 0.782, 0.4731], ["Al", 0.2667, 0.0478, 0.2167], ["Al", 0.7566, 0.3237, 0.7256], ["Y", 0.7542, 0.981, 0.3387], ["O", 0.6428, 0.1227, 0.2925], ["O", 0.4294, 0.7889, 0.7826], ["O", 0.8488, 0.1945, 0.9407], ["O", 0.6076, 0.4402, 0.4428], ["O", 0.5793, 0.6459, 0.2199], ["O", 0.8247, 0.9637, 0.5146], ["Al", 0.7154, 0.6602, 0.2962], ["Al", 0.4534, 0.0477, 0.0528], ["O", 0.9471, 0.7227, 0.6125], ["O", 0.9356, 0.042, 0.2423], ["Al", 0.7991, 0.1115, 0.5874], ["Y", 0.4909, 0.8226, 0.1869], ["Y", 0.2409, 0.3921, 0.1871], ["Y", 0.5652, 0.255, 0.4214], ["O", 0.8713, 0.2429, 0.6582], ["Y", 0.9665, 0.9188, 0.0935], ["O", 0.0937, 0.6047, 0.9879], ["O", 0.2311, 0.032, 0.3736]]}, "run_times": ["r²SCAN and HSE06 on the channel's crystal in our DFT code (8 atoms): 8 s on 16 vCPUs (Intel Xeon).", "melt, quench and vibrations of the glass with PET-MAD, 6 runs (110 atoms): 1,494 to 2,301 s each on 4 vCPUs (AMD EPYC).", "r²SCAN relaxation of the glass in our DFT code, 6 runs (110 atoms): 90 to 662 s each on 16 vCPUs (AMD EPYC, Intel Xeon).", "levels of the glass in our DFT code, once with HSE06 and twice with dielectric-dependent PBE0, 6 runs (110 atoms): 173 to 328 s each on 16 vCPUs (AMD EPYC, Intel Xeon).", "melt and quench of the insulator on the channel with PET-MAD, 10 runs (280 atoms): 1,130 to 1,272 s each on 16 vCPUs (AMD EPYC).", "r²SCAN relaxation of the stack in our DFT code, 10 runs (376 atoms): 143 to 517 s each on 16 vCPUs (AMD EPYC, Intel Xeon)."]}